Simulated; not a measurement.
{"formula": "Sr5Al2Sn5", "space_group": "C2/m", "property": "optical response and colour of a metal", "method": {"name": "r²SCAN", "program": "dft", "known_error": "In our tests on 21 metals, its reflectance near 633 nm missed the measured one by 4 percentage points in the median, but by 19 to 28 in copper, TiN and AuAl₂, and in an earlier test by 38 in VN."}, "notes": ["The spectrum is that of independent particles, without local fields or spin–orbit coupling. The free electrons' damping isn't calculated, but taken as 0.1 eV. The transitions between bands are smeared by 0.1 eV, and their lifetimes, which would smooth peaks and dips, are left out.", "A reflectance is a flat surface's at normal incidence, and the colour is that of its mirror reflection in daylight. They and ε are means over polarisations. The film is free-standing and has that mean ε, and the sunlight is AM1.5G. The sphere is far smaller than the wavelength, and a value for a range is a mean over photon energy.", "The lowest plasmon is taken as the first energy at which ε₁ rises through zero with an ε₂ under 2, or under 5 if that zero is sharp. The strongest peak of energy loss can lie far higher. Over 8 eV ε₁ often grazes zero, so the plasmon can be many eV wide, and another zero could have counted. Its energy hasn't been tested against measurement."], "structure": {"cell": {"a": 16.97, "b": 4.657, "c": 12.885, "beta": 130.39}, "sites": [["Sr", "2a", 0, 0, 0], ["Sr", "4i", 0.1075, 0, 0.4265], ["Sr", "4i", 0.1996, 0, 0.8279], ["Al", "4i", 0.3613, 0, 0.7407], ["Sn", "2d", 0, 0.5, 0.5], ["Sn", "4i", 0.2473, 0, 0.3134], ["Sn", "4i", 0.4457, 0, 0.1681]], "relaxed_in": "r²SCAN", "starting_structure": "a calculated one from the Alexandria database"}, "values": {"unscreened_plasma_energy_of_free_electrons_eV": 2.34, "least_unscreened_plasma_energy_over_polarisations_eV": 1.05, "polarisation_of_plasmon_and_onset": "in the direction in which the crystal conducts best", "lowest_plasmon_eV": 11.64, "interband_onset_eV": null, "reflectance_percent": {"450 nm": 48, "550 nm": 50, "633 nm": 51, "650 nm": 52}, "permittivity_at_633_nm": {"ε1": 0.64, "ε2": 19}, "interband_ε2": {"0.5 eV": 22, "0.75 eV": 22, "1 eV": 23, "1.25 eV": 18, "1.5 eV": 17, "2 eV": 18, "3 eV": 10, "5 eV": 5.4}, "colour_CIELAB": {"L*": 76, "a*": 0, "b*": 2, "C*": 2}, "sunlight_absorbed_by_an_opaque_piece_percent": 49, "daylight_through_a_10_nm_film_percent": 29, "width_of_hyperbolic_range_eV": 0.32, "absorption_of_a_small_sphere_in_water_um2_per_um3": {"400 to 700 nm": 19, "700 to 1350 nm": 5.8}, "mean_interband_ε2_from_800_to_2500_nm": 20}, "ground_state": {"method": "r²SCAN", "program": "dft", "energy_above_hull_meV_per_atom": 92, "magnetic_order": "none"}, "notes_on_the_results": {"notes": ["The free electrons' plasma energy is 2.34 eV (3.4 along b, 1.9 at 7° from c and 1.0 nearly perpendicular to the bc plane). The plasmon is given for light polarised in the direction in which the crystal conducts best. That polarisation's ε₁ first rises through zero at 0.97 eV, but with an ε₂ of 9.3 that is too damped to count as a plasmon. The lowest zero that is sharp, or has little loss, is the plasmon at 11.64 eV.", "Up to 8 eV, the mean ε₂ of the transitions between bands has a local peak of 23 at 1.8 eV. For light polarised in the direction in which the crystal conducts best, the ε₂ of the transitions between bands is already over 1 at 0.3 eV, the lowest energy that is looked at, so no onset is given. A clear window, in which it stays under 1 just above the plasmon, is looked for only where the plasmon lies under 5 eV.", "At 633 nm, by axis, ε is −2.6 + 22i at 55° from c, −2.0 + 21i at 14° from a and 6.6 + 14i along b. Depending on the polarisation, the reflectance runs from 42 to 63%, a contrast of 20 points by the unrounded values.", "The absorption of a small sphere of it in water has no strong, clear peak between 0.5 and 5 eV, but rises to 94 μm² per μm³ by 5 eV. The sphere's plasmon needs ε₁ near −3.5 and a small ε₂.", "From 0.31 eV to 0.63 eV the crystal is hyperbolic: ε₁ is negative for one polarisation and positive for another, and in both larger in size than ε₂. The loss matters least at 0.42 eV, where ε is −49 + 25i along b and 26 + 13i nearly perpendicular to the bc plane. Its lower end is set by the positive ε₁, and just beyond it ε is 21 + 21i nearly perpendicular to the bc plane. Its upper end is set by the negative ε₁, and just beyond it ε is −13 + 14i along b."]}, "run_times": {"this_property": ["r²SCAN single point with independent-particle optics (12 atoms, 180 k-points, 194 bands, k·p interpolation between the k-points): 92 s on 16 vCPUs (Intel Xeon)."]}}